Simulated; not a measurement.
{"title": "Electromigration: the electrons' wind on Si as it jumps into a vacancy of VSi2", "method": "Plane-wave PAW DFT, at 570 eV with a Fermi–Dirac smearing of 0.1 eV and no spin–orbit coupling, in a cell of 162 sites at the cold lattice. r²SCAN relaxed this named jump's ends, from shaken starts, and its path, by a nudged elastic band of five images that also tried three routes to the side, and searched its start and top for lower electronic states. Other routes through the crystal weren't searched here. On a spline through that band, and with no further relaxation, 9 images (half of them by symmetry) gave self-consistent Hamiltonians on 4×4×4 k-points, which the program projected on s, p and d orbitals on 2×2×2. The highest energy is that of a parabola through the top three. The wind is from our own script, and not from that program. It sets each Hamiltonian into the infinite crystal, solves for the scattered waves at the Fermi level (broadened by 0.06 eV) to all orders, fills them as a current would with one relaxation time for all, and sums their work on the atom and its yielding neighbours. Between images it interpolates the Hamiltonians by a cubic, and takes more points of that wherever the force peaks. PBEsol, RPBE and LAK take the same path, scaled to each one's own volume of the crystal, and start from the same spin state. This is a jump in the bulk, whereas atoms in a thin line mostly move along its boundaries and faces. LAK's energies aren't given.", "our tests": "From cells of 64 sites to ones of 108 or 125, r²SCAN's K changed by 1 to 11% for the own atoms of Al, Cu and Mo, by 9 µΩ·cm (over half of a value near zero) for Rh's, and by 40% for Ni in NiAl. From about 100 sites to twice as many, it changed by 7% for that jump and by 4% for one of Al in CuAl2. Twice as many images changed it by 2% or less for Mn in Cu and Nb in Al3Nb, by 3 and 12 µΩ·cm (17% and nearly all, of values near zero) for Ir in IrAl and Rh in RhSi, and by 6 to 48% for Co in Cu, Rh, Ir, W and Co2Si, whose electronic state seems to switch on the way. A band of 11 images changed it by at most 5% in five crooked jumps, and twice the broadening raised Mo's by 11%. On unrelaxed jumps in PBEsol, a rough second route through the program's own linear response gave the force at the top within about 15% in Cu and Al and 35% in Mo. The single relaxation time is untested, and matters most where electrons and holes nearly cancel.", "lab check": "This method missed its lab check. Against 14 firmly measured effective charges times resistivities, nearly all in noble or simple metals, the main method had the wrong sign in 1 (sodium, whose cold cell distorted), and erred by a factor of 1.7 on average, with a wrong sign counted as tenfold. Against 14 less certain ones it had the wrong sign in 4, and the factor was 3.3. In transition metals its sign was wrong in 3 of 4. Most measurements include the direct force, and laboratories differ severalfold. We found none for Ru, Mo, Rh, Ir, W or a compound.", "host": {"formula": "VSi2", "structure": "C40", "space group": "P6_222 (180)", "a, b and c in r²SCAN, Å": [4.529, 4.529, 6.33]}, "jump": {"sites": "from the Si site to another", "length, Å": 2.56, "in units of a, b and c": [0.33, 0.65, 0.0], "its path, in r²SCAN": "With its copies this jump leads only among a few sites, so it carries no matter by itself."}, "result": {"about": "K is the current's work over the whole jump, divided by the jump's length, the charge e and the current density. It's negative where the atom is pushed along the electrons' flow, towards the anode, and K over the metal's resistivity is the wind's part of this jump's effective charge Z*. The field's direct force isn't in it. An element's measured Z* combines all the jumps that carry it through the crystal, and a solute's also has the flow of vacancies around it.", "the wind's coefficient K, in µΩ·cm, for a current along the jump": {"r²SCAN": 6, "PBEsol": -12, "RPBE": -12, "LAK": 16}, "K with the Fermi level 0.05 eV lower and higher, in r²SCAN": [-26, 25], "direction": "The direction is uncertain, as a value lies within 20 µΩ·cm of zero or changes sign with the Fermi level. K's real sign may be the opposite, since this method often had the wrong sign against the few, uncertain measurements in transition metals.", "the size of its mean force at 10 MA/cm², in r²SCAN, eV/µm": 0.006, "the highest energy over the start, with no current, eV": {"r²SCAN": 0.51, "PBEsol": 0.53, "RPBE": 0.5}, "rates": {"about": "The common logarithm of (kT/h) exp(−E/kT), per second, for this jump once the vacancy is there, with the highest energy as E. The prefactor is assumed, so it may be a power of ten or two off. In our tests, larger cells changed such barriers by up to 7%, or by up to about 2.5 powers of ten at 105 °C.", "105 °C": {"r²SCAN": 6.1, "PBEsol": 5.8, "RPBE": 6.2}, "400 °C": {"r²SCAN": 9.3, "PBEsol": 9.2, "RPBE": 9.4}}}, "along the path, in r²SCAN": {"the atom's progress along the jump at each image, Å": [0.12, 0.41, 0.7, 0.99, 1.28, 1.57, 1.86, 2.15, 2.43], "energy at each image, eV": [0.0, 0.1, 0.3, 0.46, 0.51, 0.46, 0.3, 0.1, 0.0], "K in each stretch between images, µΩ·cm": [-2, 43, 4, -17, -17, 4, 43, -2], "its nearest atoms in r²SCAN, Å": {"at the start": ["2 Si at 2.42", "2 V at 2.52", "2 V at 2.58", "2 Si at 2.70", "1 V at 2.75"], "at the top": ["2 V at 2.34", "4 Si at 2.45"]}, "the whole defect's resistivity, µΩ·cm per at.%": {"by our script, with Ziman's formula, along the jump": {"at the start": 62.5, "at the middle image": 63.1}, "at the start, as a mean over directions": {"by that formula": 54.7, "by the program's own solver, in r²SCAN": 49.7}}}, "series": ["The electrons' wind on the host atoms in conductors for wiring"], "structures, in r²SCAN": {"crystal": {"primitive vectors, Å": [[4.5288, 0.0, 0.0], [-2.2644, 3.9221, 0.0], [0.0, 0.0, 6.3297]], "atoms, Å": ["V -1.1322 1.961 1.0549", "V 1.1322 1.961 5.2747", "V 2.2644 0 3.1648", "Si 2.2644 2.6445 3.1648", "Si -1.158 3.2833 5.2747", "Si 1.158 3.2833 1.0549", "Si 0 1.2775 3.1648", "Si 3.4224 0.6388 5.2747", "Si 1.1064 0.6388 1.0549"], "supercell, in primitive vectors": [[0, 0, 2], [3, 0, 0], [0, 3, 0]]}, "the jump's two sites, Å": [[2.2644, 2.6445, 3.1648], [2.2644, 5.1996, 3.1648]], "the atom and its nearest at the start, from its first site": ["Si 0 0.124 0", "Si 1.104 0.673 2.083", "Si -1.104 0.673 -2.083", "V -1.13 -0.69 2.099", "V 1.13 -0.689 -2.099", "V -2.319 1.251 -0.008", "V 2.318 1.251 0.008", "Si -2.258 -1.361 -0.004", "Si 2.257 -1.361 0.004", "V 0 -2.628 0", "Si -1.048 1.958 1.997", "Si 1.048 1.958 -1.997", "Si 1.158 -1.997 2.104", "Si -1.159 -1.997 -2.104", "V 1.16 3.232 2.167", "V -1.16 3.232 -2.167", "Si -3.407 0.642 2.117", "Si 3.406 0.643 -2.117", "V -3.399 -0.683 -2.11", "V 3.399 -0.684 2.11"], "the atom and its nearest at the top, from its first site": ["Si 0 1.278 0", "V -2.341 1.278 0", "V 2.341 1.278 0", "Si -1.112 1.948 2.08", "Si -1.112 0.607 -2.08", "Si 1.112 0.607 2.08", "Si 1.111 1.948 -2.08", "V -1.144 -0.666 2.133", "V 1.144 3.221 2.134", "V 1.144 -0.666 -2.134", "V -1.144 3.221 -2.134", "Si -2.176 -1.319 0.003", "Si -2.175 3.874 -0.003", "Si 2.175 -1.319 -0.003", "Si 2.176 3.874 0.003", "V 0 -2.723 0", "V 0 5.278 0", "Si 1.119 -1.974 2.086", "Si -1.119 -1.974 -2.086", "Si -1.119 4.529 2.086", "Si 1.119 4.529 -2.086"]}, "run_times": ["r²SCAN relaxation of the perfect crystal (9 atoms): 11 s on 8 vCPUs (AMD EPYC).", "r²SCAN relaxations and nudged elastic band in the DFT code (161 atoms): 5,929 s on 16 vCPUs (AMD EPYC).", "r²SCAN single points along a jump, with their models in local orbitals, in the DFT code (161 atoms): 3,747 s on 32 vCPUs (Intel Xeon).", "PBEsol stresses of the perfect crystal, for its volume, in the DFT code (9 atoms): 23 s on 8 vCPUs (AMD EPYC).", "PBEsol single points along a jump, with their models in local orbitals, in the DFT code (161 atoms): 3,130 s on 32 vCPUs (Intel Xeon).", "RPBE stresses of the perfect crystal, for its volume, in the DFT code (9 atoms): 23 s on 8 vCPUs (AMD EPYC).", "RPBE single points along a jump, with their models in local orbitals, in the DFT code (161 atoms): 3,249 s on 32 vCPUs (Intel Xeon).", "LAK stresses of the perfect crystal, for its volume, in the DFT code (9 atoms): 27 s on 8 vCPUs (AMD EPYC).", "LAK single points along a jump, with their models in local orbitals, in the DFT code (161 atoms): 3,700 s on 32 vCPUs (Intel Xeon).", "r²SCAN residual resistivity in the DFT code (161 atoms): 605 s on 16 vCPUs (AMD EPYC)."]}